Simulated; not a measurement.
{"formula": "MgTi2NiPt2Zn2", "space_group": "P-4m2", "property": "relaxed structure and formation energy", "method": {"name": "r²SCAN", "program": "dft", "known_error": "On magnetic metals in our tests, it missed measured formation enthalpies by 0.08 eV per atom and volumes by 2% on average. Its competing phases and elements may have used any of our builds. Put on one zero, their energies agreed within 0.13 meV per atom in nine of ten, but about one magnetic run in fifty ended in another state."}, "notes": ["DFT took every step of the relaxation. No distortion of lower symmetry was looked for, except any that an order of spins or orbitals brings, so the crystal may be unstable against one.", "The values with spin–orbit coupling rest on a further run, with no atom moved and the spins started along c. All the others leave it out.", "The hull is built from a list of measured and predicted phases of these elements, in the same method. Most of those were relaxed by a learned potential and then loosely by DFT, which in a few left the potential's cell as it was.", "In our tests the cohesive energies of 22 transition metals missed by 0.4 eV per atom on average, and a compound carries its elements' errors in proportion.", "A label such as Pt1 counts that element's sites, in the structure's order.", "Our list of phases has no other structure of this formula, so none was compared."], "caution": "Some of these results are doubtful; see the notes after them.", "values": {"formation_energy_eV_per_atom": -0.595, "energy_above_hull_meV_per_atom": 89, "cohesive_energy_eV_per_atom": 4.35, "band_gap_eV": 0.0, "states_at_fermi_level_per_eV_per_atom": 0.28, "unenhanced_sommerfeld_coefficient_mJ_per_K2_per_mol_of_atoms": 0.65, "density_g_per_cm3": 10.0, "volume_Å3_per_atom": 14.52, "magnetic_order": "antiferromagnetic", "kind_of_order_is_decided_in_this_method": true, "net_moment_μB_per_formula_unit": 0.0, "formation_energy_with_spin_orbit_eV_per_atom": -0.591, "band_gap_with_spin_orbit_eV": 0.0, "states_at_fermi_level_with_spin_orbit_per_eV_per_atom": 0.28, "dimensions_of_bonding": 3, "is_polar": false, "nearest_neighbours_Å": {"Ti–Ni": 2.6, "Ti–Pt": 2.6, "Ni–Zn": 2.64, "Pt–Zn": 2.64, "Mg–Zn": 2.69}, "neighbours": {"Mg": "4 Zn at 2.69 Å, 4 Ti at 2.73 Å and 6 Pt (4 at 3.05 and 2 at 3.12 Å)", "Ti": "2 Ni at 2.60 Å, 4 Pt (2 at 2.60 and 2 at 2.73 Å), 2 Mg at 2.73 Å and 5 Zn (1 at 2.96 and 4 at 3.05 Å)", "Ni": "4 Ti at 2.60 Å, 4 Zn at 2.64 Å and 6 Pt (4 at 3.05 and 2 at 3.12 Å)", "Pt1": "4 Zn at 2.69 Å, 4 Ti at 2.73 Å, 4 Mg at 3.05 Å and 2 Ni at 3.12 Å", "Pt2": "4 Ti at 2.60 Å, 4 Zn at 2.64 Å, 4 Ni at 3.05 Å and 2 Mg at 3.12 Å", "Zn": "2 Ni at 2.64 Å, 4 Pt (2 at 2.64 and 2 at 2.69 Å), 2 Mg at 2.69 Å and 5 Ti (1 at 2.96 and 4 at 3.05 Å)"}, "lowest_mixture_of_other_formulas": [{"formula": "TiPtZn", "space_group": "Cmcm", "share_of_atoms": 0.536, "formation_energy_eV_per_atom": -0.786, "structure_is_by_analogy": true}, {"formula": "Mg2PtZn", "space_group": "Cmcm", "share_of_atoms": 0.143, "formation_energy_eV_per_atom": -0.615, "structure_is_by_analogy": true}, {"formula": "TiNi2Zn", "space_group": "Fm-3m", "share_of_atoms": 0.143, "formation_energy_eV_per_atom": -0.41, "structure_is_from": "the Materials Project"}, {"formula": "Mg3TiPt2", "space_group": "Fd-3m", "share_of_atoms": 0.107, "formation_energy_eV_per_atom": -0.777, "structure_is_by_analogy": true}, {"formula": "TiNi3", "space_group": "P6_3/mmc", "share_of_atoms": 0.071, "formation_energy_eV_per_atom": -0.465, "structure_is_from": "the Materials Project"}], "energy_above_that_mixture_meV_per_atom": 89}, "structure": {"cell": {"a": 4.314, "c": 6.241}, "sites": [["Mg", "1a", 0, 0, 0], ["Ti", "2g", 0, 0.5, 0.2684], ["Ni", "1c", 0.5, 0.5, 0.5], ["Pt", "1b", 0.5, 0.5, 0], ["Pt", "1d", 0, 0, 0.5], ["Zn", "2g", 0, 0.5, 0.7431]], "relaxed_in": "r²SCAN", "before_relaxation": {"source": "a calculated one from the Open Quantum Materials Database", "space_group": "P-4m2", "cell": {"a": 4.358, "c": 6.232}, "sites": [["Mg", "1a", 0, 0, 0], ["Ti", "2g", 0, 0.5, 0.273], ["Ni", "1c", 0.5, 0.5, 0.5], ["Pt", "1b", 0.5, 0.5, 0], ["Pt", "1d", 0, 0, 0.5], ["Zn", "2g", 0, 0.5, 0.7441]]}}, "notes_on_the_results": {"notes": ["The states at the Fermi level are averaged over about 0.1 eV. Its bands overlap so little that this average may be what gives it most of them, so they and the Sommerfeld coefficient are only rough.", "Started from a learned potential's guess instead, DFT relaxes the crystal into another form, which isn't clearly lower.", "The formation energy is relative to hcp Mg, ω-Ti (lower in r²SCAN than its usual form), ferromagnetic fcc Ni, fcc Pt and hcp Zn.", "Only some starts reach its moments, and DFT often gives such a metal moments that the real one lacks, so this one's may not be real.", "It has no gap, as the valence and conduction bands overlap, by at least 0.20 eV.", "With spin–orbit coupling it has no gap, as the valence and conduction bands overlap by at least 0.21 eV. Without it there is none, as they overlap by at least 0.20 eV. The two overlaps come from different k-points, so a change in them needn't all be the coupling's."]}, "run_times": {"relaxation_and_ground_state": ["The learned potential PET-OMat, first guess at the structure, which DFT may not use (8 atoms): 10 s on 4 vCPUs (AMD EPYC).", "r²SCAN single point, 23 runs: from 8 s (8 atoms, 294 k-points, light settings) to 80 s (16 atoms, 128 k-points, spin-polarised, light settings) on 4 vCPUs, summing to 11 min.", "r²SCAN single point, 9 runs (spin-polarised): from 20 s (16 atoms, 144 k-points, light settings) to 58 s (32 atoms, 90 k-points, light settings) on 16 vCPUs, summing to 4.7 min.", "r²SCAN relaxation, 2 runs (spin-polarised): 18 s (8 atoms, 384 k-points, 7 steps) and 48 s (16 atoms, 180 k-points, 5 steps) on 16 vCPUs (AMD EPYC).", "r²SCAN relaxation, 3 runs (8 atoms): from 12 s (108 k-points, 5 steps) to 23 s (360 k-points, 6 steps) on 4 vCPUs, summing to 53 s.", "r²SCAN single point with band energies, 3 runs (16 atoms, 384 k-points, spin-polarised): from 47 s (bands at 22 k-points) to 72 s (bands at 176 k-points) on 16 vCPUs (AMD EPYC), summing to 2.9 min.", "r²SCAN single point with density of states (16 atoms, 105 k-points, 840-point k-mesh for the density of states, spin-polarised): 43 s on 16 vCPUs (AMD EPYC).", "r²SCAN+SOC single point with density of states (16 atoms, 105 k-points, 840-point k-mesh for the density of states): 78 s on 16 vCPUs (AMD EPYC).", "r²SCAN+SOC single point with band energies (16 atoms, 105 k-points, bands at 13 k-points): 45 s on 16 vCPUs (Intel Xeon).", "Together these used 3.9 vCPU-hours."]}}